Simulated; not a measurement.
{"formula": "RaMoO3", "space_group": "P4/mmm", "property": "altermagnetism and spin splitting", "method": {"name": "r²SCAN+U (U = 2.7 eV on Mo)", "program": "dft", "known_error": "Its classing of a given order agreed with a second analysis for all 137 antiferromagnets in our tests, so it is as sure as the calculated order and structure."}, "notes": ["These values belong to the calculated collinear order, which may well not be the real one, and another order would have others.", "The values leave out spin–orbit coupling.", "The remaining notes are on the crystal's structure and ground state.", "Nearly all the compounds of Ra from which the hull is built are copies of like elements' compounds, so a missing competing phase is likelier than usual.", "r²SCAN+U can choose the wrong magnetic order, or give one to a crystal that really has none.", "With a U, an order of the d orbitals can distort a crystal far more than it really does."], "caution": "The crystal's structure or ground state is in some doubt; see the notes after the results.", "values": {"is_altermagnet": false, "largest_spin_moment_within_a_sphere_μB": 1.1}, "structure": {"cell": {"a": 4.184, "c": 4.01}, "sites": [["Ra", "1a", 0, 0, 0], ["Mo", "1d", 0.5, 0.5, 0.5], ["O", "1c", 0.5, 0.5, 0], ["O", "2e", 0, 0.5, 0.5]], "relaxed_in": "r²SCAN+U (U = 2.7 eV on Mo)", "starting_structure": "a guess, made by putting other elements into another crystal's structure, with its cell estimated from like compounds, by learned potentials and a fit to DFT's volumes"}, "ground_state": {"method": "r²SCAN+U", "program": "dft", "energy_above_hull_meV_per_atom": 15, "magnetic_order": "antiferromagnetic"}, "notes_on_the_results": {"notes": ["In the calculated order, spins are parallel out to 4.01 Å, and opposed in all of the Mo–Mo pairs at 4.18 Å and in all at 5.80 Å. The real crystal's pattern can be another.", "It isn't an altermagnet, since a translation takes one spin's atoms to the other's, which makes the two spins' bands the same at every k-point. None of the orders that were searched is one.", "The remaining notes are on the crystal's structure and ground state.", "The crystal's relaxation began in space group Pm-3m with 5 atoms in the primitive cell, and didn't keep that symmetry.", "The crystal lies 15 meV per atom above another structure of this formula, one built by analogy with a form of BaMoO₃, in space group I4/mmm.", "Against the structure on which the magnetic orders were first compared, the lowest one's relaxation strains the crystal by up to 3.0%.", "The crystal comes out as a metal with its U, which suits insulators: a U favours moments, and an order of charges or orbitals that would open a gap can be missed."]}}